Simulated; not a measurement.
{"formula": "TlAgSn2Cl6", "space_group": "P1", "property": "refractive index and optical absorption", "method": {"name": "r²SCAN+rVV10 by independent particles, moved to HSE06's gap, without excitons, local fields, phonons or spin–orbit coupling", "program": "dft", "known_error": "In our tests on 54 crystals with direct gaps over 1.2 eV, it missed the refractive index measured below the gap by 3% on average, while Abbe numbers were about a quarter too high, and absorption near the edge was often only half the measured."}, "notes": ["If p, d or f levels of Tl form a band edge, spin–orbit coupling mixes them, which can brighten a weak or forbidden transition, though not one that parity forbids, and can shrink the spread between polarisations.", "The onsets share the error of HSE06's gap. In our tests on 80 compounds of Cu or Ag, HSE06 missed the measured gap by 0.35 eV on average, and was usually too narrow.", "If this is a halide perovskite, its gap with the coupling is far too narrow: in our tests by 0.5 eV with germanium, and in static cubic cells by 1.1 to 2.1 with tin and 1.5 with lead.", "Coordinates of k are in the reciprocal axes of the conventional cell.", "The remaining notes are on the crystal's structure and ground state.", "r²SCAN+rVV10 puts Cu's and Ag's filled d levels too high, so such a compound's gap is typically 1 to 2 eV too narrow, and can close.", "With spin–orbit coupling a gap in r²SCAN+rVV10 is usually too narrow, so it needn't be nearer the real one than the gap without."], "caution": "Some of these results are doubtful; see the notes after them.", "values": {"refractive_index_at_long_wavelengths": 2.08, "electronic_permittivity": 4.35, "refractive_index_at_589_nm": 2.17, "refractive_index_at_589_nm_by_polarisation": {"at 37° from b": 2.13, "at 53° from b": 2.16, "at 27° from c": 2.23}, "birefringence_at_long_wavelengths": 0.088, "birefringence_at_589_nm": 0.107, "abbe_number": 16, "onset_of_direct_absorption_at_1_per_μm_eV": 3.47, "onset_above_band_gap_eV": 0.04, "onset_of_direct_absorption_at_10_per_μm_eV": 4.06, "direct_absorption_at_589_nm_per_μm": 0, "efficiency_of_an_ideal_solar_cell_0.5_μm_thick_by_direct_absorption_percent": 1.3}, "structure": {"cell": {"a": 6.41, "b": 6.525, "c": 7.815, "alpha": 70.57, "beta": 70.29, "gamma": 69.08}, "sites": [["Tl", "1a", 0, 0, 0], ["Ag", "1a", 0.5749, 0.401, 0.5112], ["Sn", "1a", 0.2526, 0.3095, 0.2295], ["Sn", "1a", 0.7764, 0.734, 0.7037], ["Cl", "1a", 0.2585, 0.6521, 0.3176], ["Cl", "1a", 0.5296, 0.0402, 0.8738], ["Cl", "1a", 0.4045, 0.6139, 0.7875], ["Cl", "1a", 0.6553, 0.004, 0.4069], ["Cl", "1a", 0.8639, 0.5244, 0.1382], ["Cl", "1a", 1.0101, 0.1991, 0.5653]], "relaxed_in": "r²SCAN+rVV10", "starting_structure": "a calculated one from the Alexandria database"}, "ground_state": {"method": "r²SCAN+rVV10", "program": "dft", "energy_above_hull_meV_per_atom": 55, "magnetic_order": "none"}, "notes_on_the_results": {"notes": ["Every transition is moved up by 0.51 eV, which makes the least direct gap 3.45 eV, as in HSE06. That is also its band gap, to within 0.02 eV.", "The transition across r²SCAN+rVV10's least direct gap, at the zone-boundary point k = (0.5, 0.5, 0), is weak: its Kane energy 2|p|²/m is 0.99 eV, as a mean over polarisations. The first transition at that point whose mean Kane energy is 1 eV or more lies 1.46 eV higher.", "Some polarisation reaches 1 per μm at 3.45 eV, and at 3.85 eV all of them do, a spread of 0.40 eV. The first polarisation lies at 26° from c and the last at 59° from c, 84° apart.", "Up to 10 eV, the mean ε₂, smoothed by 0.1 eV, has a peak of 6.0 at 6.9 eV.", "Spin–orbit coupling, which is left out, narrows the least direct gap by 0.12 eV, and may move the onsets by as much.", "The remaining notes are on the crystal's structure and ground state.", "The crystal's relaxation moved far from the starting structure."]}, "run_times": {"this_property": ["HSE06 single point with band energies (10 atoms, 36 k-points, bands at 7 k-points): 14 s on 16 vCPUs (AMD EPYC).", "r²SCAN+rVV10 single point with independent-particle optics (10 atoms, 60 k-points, 101 bands, k·p interpolation between the k-points): 1.9 min on 4 vCPUs (Intel Xeon).", "r²SCAN+rVV10 single point with independent-particle optics (10 atoms, 60 k-points, 1 k-point for the optics, 22 empty bands): 81 s on 4 vCPUs (Intel Xeon).", "Together these used 17 vCPU-minutes."]}}